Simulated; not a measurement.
{"formula": "Sr2NiIr3Ge4", "space_group": "P-4m2", "property": "magnetic ground state among collinear orders", "method": {"name": "r²SCAN", "program": "dft", "known_error": "On metals of V to Ni other than oxides and halides in our tests, it told rightly whether a magnet has a net moment or is an antiferromagnet in 82 of 96, made strong magnets' net moments 14% too large on average, and gave moments to 13 of 22 that have no magnetic order. Its competing phases and elements may have used any of our builds. Put on one zero, their energies agreed within 0.13 meV per atom in nine of ten, but about one magnetic run in fifty ended in another state."}, "notes": ["The moments are spins alone, and a site's is that within a sphere whose radius is about 0.4 of its atom's shortest bond.", "A label such as Ir1 counts that element's sites, in the structure's order.", "The values with spin–orbit coupling rest on a further run, with no atom moved and the spins started along c. All the others leave it out.", "Moments that are too large can reverse the polarisation's sign, as they do in iron.", "In our tests r²SCAN made most magnetic metals' net moments too large, a few by over half. A weak moment can be several times too large, and even a large one may not be real."], "caution": "Some of these results are doubtful; see the notes after them.", "structure": {"cell": {"a": 4.287, "c": 10.122}, "sites": [["Sr", "2g", 0, 0.5, 0.2492], ["Ni", "1a", 0, 0, 0], ["Ir", "1b", 0.5, 0.5, 0], ["Ir", "2g", 0, 0.5, 0.6273], ["Ge", "1c", 0.5, 0.5, 0.5], ["Ge", "1d", 0, 0, 0.5], ["Ge", "2g", 0, 0.5, 0.8776]], "relaxed_in": "r²SCAN", "starting_structure": "a calculated one from the Alexandria database"}, "values": {"magnetic_order": "ferromagnetic", "kind_of_order_is_decided_in_this_method": false, "net_moment_μB_per_formula_unit": 0.53, "magnetisation_T": 0.033, "site_moments_μB": {"Ni": 0.35, "Ir1": 0.13}, "spin_polarisation_at_fermi_level_percent": -3, "with_spin_orbit": {"net_spin_moment_μB_per_formula_unit": 0.1}, "without_it_on_the_same_k_points": {"net_spin_moment_μB_per_formula_unit": 0.1}, "list_of_orders": [{"order": "spins opposed in all of the Ni–Ni pairs at 4.29 Å and all at 10.12 Å (0.2 μB on Ni)", "energy_meV_per_magnetic_atom": -0.3}, {"order": "parallel spins", "energy_meV_per_magnetic_atom": 0}, {"order": "spins opposed in none of the Ni–Ni pairs at 4.29 Å and all at 10.12 Å", "energy_meV_per_magnetic_atom": 2.1}, {"order": "spins opposed in all of the Ni–Ni pairs at 4.29 Å and none at 10.12 Å", "energy_meV_per_magnetic_atom": 3.6}]}, "ground_state": {"method": "r²SCAN", "program": "dft", "energy_above_hull_meV_per_atom": 86}, "notes_on_the_results": {"notes": ["By their coarse meshes of k-points, the list's energies can be several meV off.", "The polarisation is averaged over about 0.1 eV, and is negative since it favours the minority spin.", "The magnetic order is undecided, since the lowest states are too close to rank with confidence. One of them has opposed spins and no net moment, and the values are for another. DFT often gives a metal weak moments that the real one lacks, so this one's may not be real.", "This is the lowest state found from nine collinear starts. The list's distances and energies, per Ni, are from rougher runs with fewer k-points, on the structure relaxed from parallel spins. With the full k-points, and relaxed only where that promised a gain, the best other state lies 3.6 meV per Ni higher. The list leaves out further states, from +6.0 up.", "Its states at the Fermi level have no value with spin–orbit coupling, since the ground state and the further runs with it and without it don't all have the same net moment, which may or may not be the coupling's doing."]}}